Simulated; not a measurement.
{"material": "amorphous Si₅₆Ge₂₄Na₁₅B₅ oxide", "family": "silicate glasses and oxynitrides", "design": {"base": "Si", "second": "Na", "second_percent": 15, "third": "B", "third_percent": 5, "fourth": "Ge", "fourth_percent": 24, "nitrogen": 0}, "nominal_atomic_percent": {"B": 1.82, "Ge": 8.73, "Na": 5.45, "O": 63.64, "Si": 20.36}, "method": "One cell of this glass, which learned potentials quenched from the melt and DFT then relaxed. One cell's values scatter about the glass's. Springs kept the hot anions from pairing. So fast a quench leaves more disorder than a real glass has, and the composition may really crystallise or unmix. VASP then calculated the cells in r²SCAN+rVV10 at one k-point, without spin. A cell counts as relaxed if no force is over 0.15 eV/Å. A learned potential proposes how the ions follow a strain or a field, and directions in which it slides are pinned. That can leave one cell's modulus a fifth too high. The moduli are Voigt's averages, an upper bound. Neighbours are counted within 1.32 times the cation's usual distance to its three nearest anions, and their means are over the cations. The mean bond length averages each kind of bond's median. The formation energy is from the elements' crystals and molecules, whose runs had their own cutoff and k-meshes, with no correction. The electrons' responses are plain r²SCAN's. The spectrum is of independent electrons on a finer mesh, with the empty bands raised by HSE06's shift. Tauc's line is fitted where α is 30,000 to 200,000 per cm, and no gap is given where it ends well below the cells' lowest transitions. The index is at 633 nm, from ε∞ in a finite field, with that spectrum's dispersion.", "check_against_measurements": {"summary": "Against measurements on dense films and bulk glasses of oxides and oxynitrides, this method's mean error, and its root-mean-square error in a change, were: density 1% low and 5% (45 cases); Young's modulus 18% low and 21% (29 cases); index 1% high and 3% (34 cases); dielectric constant κ 3% low and 37% (76 cases); Tauc gap 13% low and 23% (31 cases, and 1 with no value). Over amorphous materials of all sorts, they were 1% high and 2% for 50 bond lengths, and 1% high and 13% for 53 coordination numbers. No formation energy or thermal conductivity was compared.", "properties": {"density": {"bar": "met", "least_change_taken_as_resolved": "12%"}, "Young's modulus": {"bar": "missed, with an error in a change of 21% (23% among films), against a bar of 11% and 64% for predicting no change", "least_change_taken_as_resolved": "26%"}, "refractive index": {"bar": "missed, with an error in a change of 4.1% among films, against a bar of 3.5% and 19% for predicting no change", "least_change_taken_as_resolved": "7%"}, "dielectric constant κ": {"bar": "missed, with an error in a change of 37% (45% among films), against a bar of 15% and 90% for predicting no change", "least_change_taken_as_resolved": "57%"}, "Tauc gap": {"bar": "missed, with an error in a change of 23%, against a bar of 9% and 39% for predicting no change", "least_change_taken_as_resolved": "26%"}, "mean bond length": {"bar": "missed, with an error in a change of 2.7% among films, against a bar of 2% and 22% for predicting no change", "least_change_taken_as_resolved": "4%"}, "mean coordination number": {"bar": "missed, with an error in a change of 13% (15% among films), against a bar of 10% and 69% for predicting no change", "least_change_taken_as_resolved": "17%"}}}, "atoms_in_the_cell": {"B": 2, "Ge": 8, "Na": 6, "O": 62, "Si": 20}, "density_g_per_cm3": 2.746, "youngs_modulus_gpa": 61.162, "mean_coordination": 4.222, "mean_bond_length_angstrom": 1.825, "formation_energy_ev_per_atom": -2.572, "bulk_modulus_gpa": 38.015, "shear_modulus_gpa": 24.825, "failures": [], "structure_from_the_learned_potential": {"cubic_cell_side_angstrom": 11.17, "positions_angstrom": {"B": [[4.941, 8.63, 9.788], [8.59, 9.412, 9.456]], "Ge": [[1.168, 1.033, 9.217], [3.881, 3.732, 9.685], [5.626, 0.842, 1.67], [0.489, 1.058, 4.744], [2.306, 3.385, 4.472], [3.036, 10.175, 1.413], [5.216, 3.554, 3.057], [9.848, 5.187, 10.008]], "Na": [[7.741, 10.536, 6.833], [7.179, 5.464, 4.031], [6.99, 3.069, 8.775], [8.688, 3.297, 5.661], [7.079, 4.222, 0.704], [5.369, 2.489, 6.161]], "O": [[10.875, 1.877, 6.087], [0.193, 4.502, 10.557], [3.958, 2.888, 4.169], [1.011, 8.787, 9.062], [5.669, 9.393, 10.671], [3.532, 2.169, 10.315], [2.691, 4.966, 9.937], [0.918, 2.576, 8.454], [2.588, 7.162, 2.586], [1.879, 3.391, 6.178], [1.795, 5.024, 1.355], [11.14, 0.012, 8.457], [1.265, 6.974, 10.912], [4.264, 7.704, 4.646], [4.67, 0.376, 7.383], [7.703, 10.478, 9.324], [0.15, 6.336, 3.128], [1.18, 2.28, 3.698], [1.756, 0.068, 5.375], [8.573, 6.053, 6.857], [9.32, 7.677, 4.12], [4.699, 7.304, 10.05], [6.777, 8.36, 4.047], [5.979, 0.502, 3.345], [5.65, 9.314, 6.243], [1.81, 8.71, 4.513], [5.493, 5.137, 2.61], [8.435, 8.601, 10.514], [2.701, 9.181, 11.165], [6.533, 6.389, 8.458], [2.73, 0.378, 8.835], [6.949, 6.438, 11.059], [8.511, 9.966, 3.007], [4.368, 2.809, 8.179], [1.503, 10.876, 1.899], [8.438, 1.417, 3.122], [5.37, 4.628, 10.085], [9.301, 4.985, 4.254], [7.413, 1.111, 5.612], [8.023, 7.711, 1.824], [4.167, 0.22, 0.977], [10.52, 4.167, 7.044], [8.53, 4.133, 9.894], [5.467, 2.584, 1.56], [6.749, 4.186, 6.846], [5.577, 0.791, 9.626], [10.497, 0.014, 4.043], [10.093, 0.265, 1.445], [3.755, 9.434, 2.798], [0.123, 9.467, 0.185], [6.6, 2.999, 4.052], [0.732, 0.949, 10.889], [10.902, 6.45, 5.828], [10.435, 6.2, 8.625], [2.228, 5.006, 3.951], [9.514, 9.23, 8.445], [9.552, 6.368, 0.142], [6.247, 6.659, 5.915], [3.036, 9.461, 6.658], [6.909, 0.246, 0.609], [0.335, 9.339, 6.626], [4.605, 9.168, 8.604]], "Si": [[5.731, 8.02, 5.225], [4.459, 9.95, 7.208], [10.188, 6.278, 4.316], [0.311, 10.981, 0.788], [4.155, 1.252, 8.861], [11.097, 9.593, 8.173], [0.488, 3.026, 6.958], [1.63, 5.868, 2.727], [3.107, 8.226, 3.664], [1.484, 5.361, 10.966], [6.43, 10.8, 10.351], [5.856, 6.185, 9.895], [1.698, 9.669, 5.802], [7.116, 1.434, 4.109], [8.265, 7.301, 0.297], [9.377, 0.131, 2.88], [10.139, 5.772, 7.09], [7.0, 5.723, 7.044], [1.281, 8.545, 10.639], [8.193, 8.417, 3.26]]}}, "structure_relaxed_by_dft": {"cubic_cell_side_angstrom": 11.154, "positions_angstrom": {"B": [[4.922, 8.606, 9.797], [8.582, 9.383, 9.438]], "Ge": [[1.169, 1.028, 9.21], [3.874, 3.712, 9.675], [5.622, 0.849, 1.672], [0.487, 1.066, 4.732], [2.307, 3.394, 4.458], [3.035, 10.165, 1.406], [5.212, 3.574, 3.038], [9.842, 5.183, 9.985]], "Na": [[7.697, 10.536, 6.847], [7.169, 5.492, 4.013], [6.965, 3.032, 8.762], [8.673, 3.305, 5.666], [7.114, 4.178, 0.679], [5.355, 2.49, 6.154]], "O": [[10.861, 1.882, 6.082], [0.198, 4.486, 10.528], [3.957, 2.888, 4.15], [1.017, 8.775, 9.03], [5.656, 9.377, 10.672], [3.508, 2.148, 10.302], [2.695, 4.962, 9.913], [0.924, 2.575, 8.447], [2.584, 7.162, 2.554], [1.882, 3.401, 6.168], [1.799, 5.008, 1.347], [11.117, 0.012, 8.451], [1.257, 6.961, 10.886], [4.253, 7.676, 4.632], [4.672, 0.363, 7.373], [7.691, 10.45, 9.314], [0.149, 6.334, 3.111], [1.174, 2.291, 3.681], [1.761, 0.076, 5.36], [8.559, 6.061, 6.863], [9.314, 7.684, 4.121], [4.683, 7.278, 10.067], [6.765, 8.319, 4.046], [5.963, 0.518, 3.356], [5.641, 9.283, 6.244], [1.807, 8.7, 4.489], [5.478, 5.165, 2.589], [8.431, 8.567, 10.494], [2.71, 9.173, 11.132], [6.51, 6.372, 8.462], [2.725, 0.358, 8.813], [6.947, 6.413, 11.055], [8.47, 9.968, 3.02], [4.37, 2.797, 8.172], [1.496, 10.848, 1.91], [8.421, 1.432, 3.114], [5.367, 4.602, 10.092], [9.283, 4.988, 4.251], [7.406, 1.133, 5.616], [8.023, 7.703, 1.828], [4.158, 0.238, 0.974], [10.513, 4.176, 7.043], [8.517, 4.138, 9.84], [5.484, 2.595, 1.545], [6.746, 4.169, 6.846], [5.566, 0.782, 9.62], [10.474, 0.019, 4.038], [10.068, 0.254, 1.444], [3.768, 9.427, 2.791], [0.127, 9.448, 0.178], [6.594, 3.024, 4.047], [0.738, 0.946, 10.884], [10.891, 6.455, 5.817], [10.429, 6.218, 8.617], [2.23, 5.023, 3.949], [9.501, 9.202, 8.422], [9.545, 6.337, 0.163], [6.228, 6.631, 5.916], [3.025, 9.442, 6.649], [6.913, 0.248, 0.617], [0.327, 9.335, 6.596], [4.585, 9.138, 8.607]], "Si": [[5.713, 7.992, 5.224], [4.446, 9.919, 7.211], [10.18, 6.282, 4.307], [0.309, 10.96, 0.793], [4.147, 1.235, 8.846], [11.079, 9.58, 8.146], [0.493, 3.029, 6.954], [1.63, 5.867, 2.709], [3.107, 8.216, 3.642], [1.486, 5.351, 10.942], [6.424, 10.781, 10.345], [5.841, 6.16, 9.905], [1.696, 9.658, 5.781], [7.105, 1.455, 4.109], [8.261, 7.28, 0.305], [9.352, 0.138, 2.877], [10.13, 5.779, 7.083], [6.989, 5.709, 7.051], [1.286, 8.533, 10.608], [8.179, 8.414, 3.261]]}}, "run_times": ["melt and quench on the learned potential PET-MAD-S 1.6 (with VASP's single points, to correct its pressure), 6 runs (97 to 104 atoms): 7,620 to 10,595 s each on 4 vCPUs (AMD EPYC).", "r²SCAN+rVV10 relaxation in VASP, 6 runs (97 to 104 atoms): 597 to 5,063 s each on 16 vCPUs (AMD EPYC).", "r²SCAN response to a field in VASP, 4 runs (99 to 104 atoms): 1,673 to 2,521 s each on 16 vCPUs (AMD EPYC).", "r²SCAN response to a field in VASP (again, by damped steps, as the Born charges had missed their sum rule), 4 runs (99 to 104 atoms): 2,055 to 2,753 s each on 16 vCPUs (AMD EPYC).", "r²SCAN+rVV10 force constants in VASP, 4 runs (99 to 104 atoms): 987 to 1,375 s each on 16 vCPUs (AMD EPYC).", "r²SCAN+rVV10 elastic constants in VASP, 6 runs (97 to 104 atoms): 1,480 to 3,343 s each on 16 vCPUs (AMD EPYC).", "HSE06 levels in VASP, 4 runs (99 to 104 atoms): 143 to 246 s each on 16 vCPUs (AMD EPYC).", "r²SCAN optical spectrum in VASP, 4 runs (99 to 104 atoms): 625 to 1,127 s each on 16 vCPUs (AMD EPYC, Intel Xeon)."]}